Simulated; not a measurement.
{"formula": "Ca2MnPt4Si3", "space_group": "P-4m2", "property": "magnetic moments under pressure", "method": {"name": "r²SCAN, from cells of slightly less and more volume with the shape and atoms relaxed, at 0 K", "program": "dft", "known_error": "In our tests of r²SCAN on three strongly magnetic metals, the net moment's fall with pressure was within 12% of the measured one in two of them, but three times too small in YFe₂, and in 29 crystals whose d ln m/d ln V was 1 or more, another meta-GGA found no magnetic order in half, and typically differed by a factor of two in the rest."}, "notes": ["The values leave out spin–orbit coupling.", "The remaining notes are on the crystal's structure and ground state.", "r²SCAN can give a metal moments that are too large, or that the real one lacks, and can choose the wrong order."], "values": {"log_moment_slope_with_log_volume": 0.54, "hydrostatic_bulk_modulus_GPa": 128}, "structure": {"cell": {"a": 4.209, "c": 10.006}, "sites": [["Ca", "2g", 0, 0.5, 0.2509], ["Mn", "1a", 0, 0, 0], ["Pt", "1c", 0.5, 0.5, 0.5], ["Pt", "1d", 0, 0, 0.5], ["Pt", "2g", 0, 0.5, 0.8633], ["Si", "1b", 0.5, 0.5, 0], ["Si", "2g", 0, 0.5, 0.628]], "relaxed_in": "r²SCAN", "starting_structure": "a calculated one from the Alexandria database"}, "ground_state": {"method": "r²SCAN", "program": "dft", "energy_above_hull_meV_per_atom": 1, "magnetic_order": "antiferromagnetic"}, "notes_on_the_results": {"notes": ["With 2% less and more volume (steps of 0.02 in ln V), and the shape and atoms relaxed, in the same magnetic order, the pressure changes by +2.67 and −2.44 GPa, which is a bulk modulus of 128 GPa. Each 1% of volume changes a by 0.45% and c by 0.09%.", "The integral of the spin density's size, which is 0.49 μB per atom, changes by −1.10% when squeezed and by +1.06% when stretched, so d ln m/d ln V is 0.54."]}, "run_times": {"this_property": ["r²SCAN relaxation in a fixed cell, 5 runs (20 atoms, 243 k-points, spin-polarised): from 21 s (1 step) to 79 s (3 steps) on 16 vCPUs, summing to 3.9 min."]}}